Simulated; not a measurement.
{"formula": "AgHg2AlTe4", "space_group": "I-42m", "property": "point defect", "of": {"defect": "Hg vacancy"}, "method": {"name": "HSE06 supercell at one k-point, with the atoms held where r²SCAN+rVV10 left them after a search in PBEsol, and corrected for its size", "program": "VASP 6.6.1, with our DFT code for the band gap and the permittivities, and pydefect 0.10.1 for the correction", "known_error": "This sort of defect wasn't checked systematically, but donors' levels deeper than 0.1 eV were 0.3 eV from measured ones on average, and anion vacancies' 0.5 eV."}, "notes": ["Charges from +4 to −2 were calculated, in a supercell of 48 atoms whose images lie 11.9 Å apart. There, at one mean-value k-point, away from Γ, VASP relaxed 23 defect structures with PBEsol, and then, with r²SCAN+rVV10, the best at each charge that the defect held. A relaxation stops, often at its first step in the second functional, once it is predicted to gain under 4 meV more in the first or 8 meV in the second, and that gain is counted. One that runs out of steps may have up to 50 meV left. The size correction (after Kumagai and Oba) uses a static permittivity of 14.5 to 18.3 by axis.", "The remaining notes are on the crystal's structure and ground state.", "The ground state's two gaps alone don't show whether spin–orbit coupling has inverted the bands.", "r²SCAN+rVV10 puts Cu's and Ag's filled d levels too high, so such a compound's gap is typically 0.6 to 1.1 eV too narrow, and can close.", "With spin–orbit coupling a gap in r²SCAN+rVV10 is usually too narrow, unless the bands are inverted, so it needn't be nearer the real one than the gap without."], "caution": "Some of these results are doubtful; see the notes after them.", "values": {"host_band_gap_eV": 0.97, "stable_charges": [0, -2], "transition_levels": [{"charges": "0/-2", "above_valence_band_eV": 0.29, "below_conduction_band_eV": 0.68}]}, "structure": {"cell": {"a": 6.433, "c": 12.531}, "sites": [["Ag", "2a", 0, 0, 0], ["Hg", "4d", 0, 0.5, 0.25], ["Al", "2b", 0, 0, 0.5], ["Te", "8i", 0.2401, 0.2401, 0.3834]], "relaxed_in": "r²SCAN+rVV10", "starting_structure": "a calculated one from the Alexandria database"}, "ground_state": {"method": "r²SCAN+rVV10", "program": "our DFT code", "energy_above_hull_meV_per_atom": 2, "magnetic_order": "none"}, "notes_on_the_results": {"notes": ["VASP then ran HSE06 on three of the defect's structures and on the perfect cell, with the atoms held. Those are the states that were stable in r²SCAN or might become so, and the hybrid hasn't tested any other charge. The valence-band top is the perfect cell's highest level, moved by r²SCAN's step from its k-point to the true top, and the gap of 1.0 eV is HSE06's by our DFT code. These values leave out spin–orbit coupling, which narrows the ground state's gap by 0.21 eV.", "As the Fermi level rises through the gap, the defect's charge goes from 0 to −2. (0/−2) lies 0.29 eV above the valence-band top and 0.68 eV below the conduction-band bottom. It takes more than one electron at once (negative U), and there the charge −1 lies 0.20 eV higher by a hydrogen-like estimate. No positive state was found to be stable in the gap (though the crossing (+1/0) lies only 0.11 eV inside the valence band).", "Counting from the valence-band top, the study from r²SCAN+rVV10's energies, in the same gap, has (0/−2) at 0.19 eV.", "At a charge of −2, its 4 nearest Te (at first 2.82 Å away) move about 0.3 Å inwards. At a charge of 0, its 4 nearest Te (at first 2.82 Å away) move by 0.3 to 0.7 Å inwards, and two Te have formed a bond of 2.88 Å.", "At a charge of 0 at least one starting structure didn't settle, or rearranged the whole cell, and is left out. At a charge of 0 or above, the vacancy's holes can bond the anions around it in many ways. So further starting structures brought those anions together, or moved one towards the empty site. The most promising new structures, if any, were also relaxed in r²SCAN+rVV10, and count where it finds them clearly lower. A still lower one isn't ruled out."]}, "run_times": {"this_property": ["Our DFT code, r²SCAN single point, 2 runs (8 atoms): 5 s (32 k-points) and 15 s (147 k-points) on 4 vCPUs (AMD EPYC).", "Our DFT code, r²SCAN single point with band energies, 3 runs (8 atoms): from 11 s (75 k-points, bands at 4 k-points) to 24 s (5×5×5 k-mesh, bands at 61 k-points) on 4 vCPUs (AMD EPYC), summing to 50 s.", "Our DFT code, HSE06 single point with band energies (8 atoms, 75 k-points, bands at 2 k-points): 68 s on 16 vCPUs (AMD EPYC).", "Our DFT code, HSE06 single point (8 atoms, 75 k-points): 53 s on 16 vCPUs (AMD EPYC).", "Our DFT code, r²SCAN DFPT Γ-point phonons, permittivity and Born charges with their ground state (8 atoms, 147 k-points, further k-points of its own for the field's response): 84 s on 16 vCPUs (AMD EPYC).", "pydefect, finite-size charge corrections, 24 runs: 2 to 4 s each on 4 vCPUs (AMD EPYC), summing to 55 s.", "Its runs, timed or not, include those on the perfect crystal, and the semilocal search for the defect's structures."]}}